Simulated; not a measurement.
{"formula": "BaPb2MnCl8", "space_group": "P2/m", "property": "band gap", "method": {"name": "HSE06, without phonons or spin–orbit coupling, but for the values that name the coupling", "program": "dft", "known_error": "In our tests on 44 magnetic insulators of 3d metals, HSE06 missed the measured gap, mostly an edge of absorption, by 0.7 eV on average, and was usually too wide."}, "notes": ["Whether the gap is direct is judged in the zone of the magnetic cell, which is twice as large as the crystal's primitive cell and folds its bands.", "Excitations within a partly filled d shell can absorb light far below this gap.", "That is with the moments along c, and is only an estimate, since a magnet's band edges may be other states in the two methods.", "The remaining notes are on the crystal's structure and ground state.", "r²SCAN+U+rVV10 can choose the wrong magnetic order, or give one to a crystal that really has none."], "values": {"band_gap_eV": 4.25, "gap_type": "direct", "least_direct_gap_eV": 4.25, "band_gap_with_spin_orbit_eV": 3.66, "sizes_of_the_largest_moments_within_atomic_spheres_μB": {"Mn": 4.51}}, "structure": {"cell": {"a": 6.474, "b": 8.69, "c": 6.394, "beta": 90.32}, "sites": [["Ba", "1a", 0, 0, 0], ["Pb", "2l", 0.5, 0.2682, 0.5], ["Mn", "1b", 0, 0.5, 0], ["Cl", "2m", 0.2555, 0, 0.6069], ["Cl", "2n", 0.2249, 0.5, 0.6666], ["Cl", "4o", 0.2376, 0.2884, 0.1352]], "relaxed_in": "r²SCAN+U+rVV10 (U = 1.7 eV on Mn)", "starting_structure": "a calculated one from the Alexandria database"}, "ground_state": {"method": "r²SCAN+U+rVV10", "program": "dft", "energy_above_hull_meV_per_atom": 92, "band_gap_eV": 3.63, "band_gap_with_spin_orbit_eV": 3.04, "magnetic_order": "antiferromagnetic"}, "notes_on_the_results": {"notes": ["The gap with spin–orbit coupling is HSE06's, less the 0.59 eV that the coupling takes from the gap in r²SCAN+U+rVV10 on this structure."]}, "run_times": {"this_property": ["HSE06 single point with band energies (24 atoms, 8 k-points, bands at 4 k-points, spin-polarised): 48 s on 32 vCPUs (Intel Xeon)."]}}